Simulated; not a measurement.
{"formula": "Nb4Ni5Sn5", "space_group": "I-4", "property": "Mössbauer parameters", "of": {"nucleus": "119Sn"}, "method": {"name": "r²SCAN", "program": "dft", "known_error": "In our tests its isomer shifts missed 27 measured ones by 0.12 mm/s on average, and its splittings were typically a quarter off, and too large for tin(II)."}, "notes": ["The parameters are for atoms at rest. Velocities are for the γ ray of 23.87 keV. The splitting has the sign of eQVzz, for the excited level's tabulated quadrupole moment Q of −132 mb (Stone, IAEA, INDC(NDS)-0833, 2021). A site's number counts its element's sites in the structure's order.", "The isomer shift is against CaSnO₃ or SnO₂, from the density at the nucleus by a straight line that is fitted to the measured shifts of 27 sites. How well it ranks similar crystals hasn't been tested.", "Spin–orbit coupling is left out, which can move the gradients at and beside Sn. In our tests it moved some heavy elements' by next to nothing, and Bi's in Bi₂Se₃ by over half.", "Where the asymmetry is near 1, the signs and Vzz's axis say little.", "The remaining notes are on the crystal's structure and ground state.", "In an intermetallic compound, boride, carbide or silicide of a transition metal, the gap in r²SCAN can be too wide as well as too narrow."], "structure": {"cell": {"a": 9.359, "c": 5.948}, "sites": [["Nb", "8g", 0.098, 0.1994, 0.2544], ["Ni", "2a", 0, 0, 0], ["Ni", "8g", 0.1073, 0.7132, 0.4772], ["Sn", "2c", 0, 0.5, 0.25], ["Sn", "8g", 0.09, 0.2193, 0.7568]], "relaxed_in": "r²SCAN", "starting_structure": "a calculated one from the Open Quantum Materials Database"}, "values": {"sites": {"Sn1": {"isomer_shift_mm_per_s": 1.63, "quadrupole_splitting_mm_per_s": -1.61, "Vzz_1e21_V_per_m2": 19.4, "asymmetry": 0, "Vzz_axis": "along c"}, "Sn2": {"isomer_shift_mm_per_s": 1.57, "quadrupole_splitting_mm_per_s": -1.07, "Vzz_1e21_V_per_m2": 11.4, "asymmetry": 0.92, "Vzz_axis": "at 59° to its shortest bond (to Ni)"}}, "mean_isomer_shift_mm_per_s": 1.58}, "ground_state": {"method": "r²SCAN", "program": "dft", "energy_above_hull_meV_per_atom": 0, "magnetic_order": "none"}, "notes_on_the_results": {"notes": ["By Löwdin's projections, Sn1's valence shell holds 1.40 s and 3.01 p electrons, of which the p orbital along the axis of Vzz holds 0.87 electrons, and the two across it 1.07 each on average; Sn2's valence shell holds 1.37 s and 3.04 p electrons, of which the p orbital along the axis of Vzz holds 0.94 electrons, and the two across it 1.05 each on average. These counts move charge from anions to cations, so they compare only between sites with like neighbours, and to about 0.03 electron. In our tests an imbalance of under 0.2 electron followed the gradient poorly. In a few test crystals an s electron was worth about +3.6 mm/s of shift, and a p electron −0.4."]}, "run_times": {"this_property": ["r²SCAN single point with electric field gradients (14 atoms, 160 k-points): 45 s on 4 vCPUs (AMD EPYC).", "r²SCAN single point (14 atoms, 160 k-points): 54 s on 4 vCPUs (AMD EPYC).", "Together these used 6.6 vCPU-minutes."]}}